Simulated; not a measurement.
{"film": "amorphous In–Ga–Zn oxide (In:Ga:Zn = 2:3:1)", "defect": "one H in an oxygen vacancy", "series": "Single H atoms in oxygen vacancies in amorphous In–Ga–Zn oxide (In:Ga:Zn = 2:3:1), from site to site", "method": "Plane-wave PAW DFT in our DFT code, at the one k-point (¼, ¼, ¼) and at the film's own fixed lattice. r²SCAN found the structures, with the middle of a smooth cutoff at 330 eV in the searches and then at 540 eV. HSE06, DD-PBE0 and HISS are single points at those structures, at 510 eV. DD-PBE0 has 1/ε∞ = 0.282 of exact exchange, by the film's calculated ε∞, and HISS is a double range-separated hybrid. An even number of electrons was relaxed without spin, and then tested for a lower magnetic state in r²SCAN, but in the hybrids only at saddles with a narrow gap. \"HSE06, relaxed\" is no single point, but has each structure converged again in HSE06. At each charge DFT relaxed starting structures about the site, and for a full shell that stayed there a learned potential proposed more. The lowest form at the site was taken, which needn't be the lowest in the cell. Where hops were searched, it then settled, step by step, into any lower minimum that it reaches with its electrons kept, either over less than 0.2 eV or, if that minimum is no hop away, by a way no higher than its lowest hop. Values are for the settled form unless they say otherwise. Only forms with the H on metal were searched, and a hydroxyl beside trapped electrons may lie lower. Further electrons count as the defect's if a metal within 4.2 Å of the H has a good share of them, so their trap may be a new bond beside it. Some starts at −1 moved metals or an O by 1 to 3 Å to make room for one, and how fast such a form arises is unknown. The learned potential followed up only the first round of those starts, and only where that gave a new or lower form. A formation energy has the Fermi level at the conduction edge, counts O from ½O₂ and H from ½H₂ at rest, and has Kumagai and Oba's correction for a charge's images. A level (q/q′) is the Fermi level at which those charges tie. Levels are counted from the same method's conduction edge in the perfect cell, with its atoms at rest, so a negative one is in the gap and a positive one in the band. That edge is at Γ, from a 2×2×2 mesh. Electrons that spread over more than a quarter of the atoms are the band's, and give no value. Atoms' shares and charges, lengths and harmonic wavenumbers are r²SCAN's. A free energy adds the ideal gas and three modes for each atom that comes or goes, and no other change in the film's vibrations or edges. To see whether the glass itself had relaxed, each full shell's form was undone, with any missing O put back in the best of up to 25 holes. A form one hop away wasn't, and may include such a gain. It's the end of one of the lowest few hops, and others may end lower. In, Ga and Zn count as bonded to O within 2.65, 2.35 and 2.5 Å, and to H within 2.45, 2.2 and 2.25. A bond to O is broken or made if it passes that by 0.15 Å on both sides. Coordinates are in Å from the O, the vacant site, the H or the middle of two H.", "film's_making": "The film is modelled by 8 cubic, periodic and stoichiometric cells of 174 atoms, with no surface and no hydrogen of their own. A learned potential cooled each from a melt, at 10 K/ps from 1,900 to 700 K, at no pressure. r²SCAN relaxed the cells to zero pressure, though a cube keeps a shear stress of about 1 GPa, and aged them: it put a vacancy (neutral, and +2) or a proton at each O, or a hydride beside each metal atom, relaxed, undid that and relaxed again, and kept any form that was over 0.04 eV lower with no O–O or metal–metal bond. A wider search can still find lower ones. A sputtered or ALD film isn't made so, and its structure may differ.", "known_errors": "At 34 sites r²SCAN's search was repeated with twice the effort and another seed. Of their 60 forms, 49 kept their energy within 0.05 eV. Seven came out lower, by up to 0.4 eV (about 30% of r²SCAN's gap), and four higher, by up to 0.75. Forms in five compositions were relaxed again in cells eight times as large, in r²SCAN at the lower cutoff and with no new search. Some bare vacancies then gave their electrons to the band, and fell by 0.4 to 1.5 eV (30% of r²SCAN's gap or more), so the small cell can hold forms that a film wouldn't. They were all three neutral ones whose filled level lay within 0.3 eV of the conduction edge, three of 13 from there to 0.7, and seven of nine at +1 within 0.6, but none of 13 deeper forms. With electrons kept at the defect, 39 levels moved by 0.05 eV (root mean square; 4% of that gap), and 81 formation energies by 0.06, but 20 others, in which more than five atoms move over 0.5 Å, by 0.18 (15%). At the same structures, 16 r²SCAN levels differed in VASP by 0.04 eV, and 40 formation energies by 0.07 (root mean squares; 3 and 5% of the gap). From each method's conduction edge, 29 levels lay on average 0.57 eV higher in r²SCAN than in the RPA with G₀W₀'s edge, and 0.40 higher in HSE06 (19 and 14% of G₀W₀'s gap). DD-PBE0's and HISS's differed from the RPA's by 2 and 5% of it (root mean squares), though their gaps are 17% wider. Those tests were made before starts that rearrange the film were added at −1. With about twice the starts, that form's energy then stayed within 0.05 eV at 11 of 16 sites, fell at two, by up to 0.7 eV (about half of r²SCAN's gap), and rose at three, by up to 0.5. In cells eight times as large, 20 forms with two electrons trapped beside one H were relaxed again too. Five of the nine whose filled level lay over r²SCAN's conduction edge or within 0.3 eV of it gave them to the band, but none of 11 deeper ones. With their electrons kept, their levels moved by 0.05 eV (root mean square; 3% of r²SCAN's gap). ", "lab_check": "We found no measured thermodynamic level or formation energy of this defect in an amorphous film, so those and their trends with composition are unchecked. In crystalline ZnO, r²SCAN makes H on an O site a shallow donor, as is observed. Five of hydrogen's harmonic wavenumbers in crystalline ZnO and In₂O₃ were 5.3% from measured ones in r²SCAN (root mean square, with the stretches' anharmonicity taken out), which just misses our bar of 5%. This defect's two were 8% low and 5% high. HSE06's gap of amorphous InGaZnO₄ is 21% under measured ones, and DD-PBE0's and HISS's are 8 to 9% over.", "cell": {"atoms": "In24 Ga36 Zn12 O102", "side_Å": 13.04, "film's_density_g/cm³": 5.81}, "site": "cell 4, site 97 (In3Ga), an O that was chosen at random, apart from its cell's others", "that_O_in_the_perfect_film": {"its_metals_(and_how_many_O_each_has)": "Ga at 1.95 Å (5 O), In at 2.18 Å (6 O), In at 2.18 Å (6 O), In at 2.32 Å (5 O)", "Bader_charge_e": -1.32, "electron's_potential_energy_over_the_mean_at_O_eV": 0.35, "atoms_within_3.5_Å_xyz": "O 0.00 0.00 0.00; Ga 0.87 0.42 1.70; In -0.13 1.47 -1.60; In -1.84 -1.06 -0.52; In 1.52 -1.69 -0.49; O 2.38 -0.60 1.01; O -0.97 0.86 2.34; O 1.59 -0.44 -2.15; O -0.27 -2.72 -0.19; O -0.67 2.71 0.13; Ga -1.95 1.80 1.03; O -1.57 0.16 -2.46; O -2.87 0.78 -0.23; O 1.72 2.06 1.77; O -2.47 -1.55 1.49; O 1.70 2.38 -1.65"}, "cell's_gap_eV": {"r²SCAN": 1.7, "HSE06": 2.83, "DD-PBE0": 3.84, "HISS": 3.78, "HSE06, relaxed": 2.9}, "calculated_static_permittivity_in_the_correction": 12.9, "charges": [{"charge": "+1", "starting_structures": "25", "hydrogen_is": "H on metal", "hydrogen": [{"nearest_O_Å": 2.552, "its_metals": "In at 1.91 Å (6 O), In at 2.06 Å (6 O)", "Bader_charge_e": -0.48}], "from_the_chosen_site_Å": 0.54, "film's_change": {"furthest_move": "O by 0.53 Å", "move_over_0.5_Å": "1 O", "bonds_made": "1 In–O and 1 Ga–O"}, "atoms_within_3.5_Å_xyz": "H 0.00 0.00 0.00; In 0.16 1.36 -1.33; In -1.69 -1.14 -0.25; O 1.90 -0.59 -1.59; O -1.37 0.06 -2.19; O -0.53 0.61 2.51; O -0.26 2.60 0.50; O -0.01 -2.67 0.18; Ga -1.58 1.70 1.34; O -2.58 0.73 0.12; In 1.91 -1.92 -0.04; Ga 1.33 0.43 2.54; O 2.29 -0.88 1.66; O 2.03 2.24 -1.23; O -2.16 -1.63 1.84", "H's_wavenumbers_cm⁻¹": [1232, 968, 858], "formation_energy_eV": {"r²SCAN": 2.92, "HSE06": 2.93, "DD-PBE0": 3.38, "HISS": 3.52, "HSE06, relaxed": 2.98}, "of_which_the_images'_correction_in_r²SCAN_eV": 0.1, "to_add_for_a_free_energy_eV": {"for its H, against 0.05 bar of H₂": {"100 °C": 0.31, "250 °C": 0.43}, "note": "Those two gases can't be in equilibrium together. In H₂, water sets a far lower potential for O, which wasn't calculated."}}, {"charge": "0", "starting_structures": "10, of which 9 gave electrons to the conduction band", "hydrogen_is": "H on metal", "hydrogen": [{"nearest_O_Å": 2.469, "its_metals": "Ga at 1.71 Å (3 O), In at 1.90 Å (5 O)", "Bader_charge_e": -0.42}], "trapped_electrons": {"of_the_highest_filled_level": "Ga with 3 O has 22% (and gains 0.44 e), Ga with 3 O has 14% (and gains 0.40 e)", "closest_of_those_metals": "Ga–Ga at 2.75 Å, against 3.15 in the perfect film"}, "has_settled_at_another_O_site": {"its_metals_(and_how_many_O_each_has)": "Ga at 1.81 Å (4 O), Ga at 1.82 Å (4 O), In at 2.20 Å (6 O)", "Bader_charge_e": -1.32, "electron's_potential_energy_over_the_mean_at_O_eV": 0.15}, "from_the_chosen_site_Å": 1.68, "film's_change": {"furthest_move": "O by 2.71 Å", "move_over_0.5_Å": "6 O, 1 Zn and 1 In", "bonds_broken": "1 In–O, 4 Ga–O and 2 Zn–O", "bonds_made": "3 In–O, 5 Ga–O and 2 Zn–O"}, "trapped_electrons'_Kohn–Sham_level_eV": {"r²SCAN": -0.45, "HSE06": -1.09, "DD-PBE0": -2.01, "HISS": -1.73, "HSE06, relaxed": -1.1}, "formation_energy_eV": {"r²SCAN": 4.9, "HSE06": 5.05, "DD-PBE0": 5.16, "HISS": 5.65, "HSE06, relaxed": 5.06}}, {"charge": "−1", "starting_structures": "125, of which 73 gave electrons to the conduction band, 6 went to another place or bonding and 11 trapped their charge elsewhere in the film", "hydrogen_is": "H on metal", "hydrogen": [{"nearest_O_Å": 2.541, "its_metals": "In at 1.87 Å (5 O), In at 2.18 Å (6 O)", "Bader_charge_e": -0.48}], "trapped_electrons": {"of_the_highest_filled_level": "Ga with 3 O has 19% (and gains 0.67 e), Ga with 3 O has 16% (and gains 0.56 e)", "closest_of_those_metals": "Ga–Ga at 2.44 Å, against 3.15 in the perfect film"}, "from_the_chosen_site_Å": 0.65, "film's_change": {"furthest_move": "O by 2.73 Å", "move_over_0.5_Å": "6 O, 1 Zn and 1 In", "bonds_broken": "1 In–O, 4 Ga–O and 2 Zn–O", "bonds_made": "2 In–O, 4 Ga–O and 2 Zn–O"}, "atoms_within_3.5_Å_xyz": "H 0.00 0.00 0.00; In 0.23 0.99 -1.57; In -1.78 -1.26 -0.12; O -0.49 0.48 2.45; O 1.84 -0.80 -1.58; O -1.47 -0.22 -2.13; O -2.49 0.72 0.20; Ga -1.38 1.84 1.30; In 1.87 -2.10 0.03; O -0.06 -2.79 0.34; Ga 1.34 0.25 2.58; O 1.99 1.99 -1.12; O 2.34 -1.04 1.69; O -2.22 -1.75 1.94", "H's_wavenumbers_cm⁻¹": [1328, 882, 677], "trapped_electrons'_Kohn–Sham_level_eV": {"r²SCAN": -0.89, "HSE06": -1.62, "DD-PBE0": -2.56, "HISS": -2.29, "HSE06, relaxed": -1.68}, "formation_energy_eV": {"r²SCAN": 4.43, "HSE06": 4.22, "DD-PBE0": 3.88, "HISS": 4.36, "HSE06, relaxed": 4.18}, "of_which_the_images'_correction_in_r²SCAN_eV": 0.04, "to_add_for_a_free_energy_eV": {"note": "Those two gases can't be in equilibrium together. In H₂, water sets a far lower potential for O, which wasn't calculated."}}], "level_(+1/−1)_from_the_conduction_edge_eV": {"r²SCAN": 0.76, "HSE06": 0.64, "DD-PBE0": 0.25, "HISS": 0.42, "HSE06, relaxed": 0.6}, "stable_charge_at_the_conduction_edge,_before_any_hop": {"r²SCAN": "+1", "HSE06": "+1", "DD-PBE0": "+1", "HISS": "+1", "HSE06, relaxed": "+1"}, "those_methods_agree_on_it": true, "formation_energy_of_this_site's_vacancy_with_no_H,_before_any_settling_elsewhere,_by_charge_eV": {"+2": {"r²SCAN": 2.54, "HSE06": 2.74, "DD-PBE0": 3.63, "HISS": 3.65, "HSE06, relaxed": 2.84}, "0": {"r²SCAN": 3.5, "HSE06": 3.37, "DD-PBE0": 3.5, "HISS": 4.07, "HSE06, relaxed": 3.35}}, "energy_of_filling_it_from_H₂,_for_each_H,_with_electrons_at_the_conduction_edge_eV": {"from charge 0 to +1": {"r²SCAN": -0.58, "HSE06": -0.44, "DD-PBE0": -0.12, "HISS": -0.55, "HSE06, relaxed": -0.37}, "from charge +2 to +1": {"r²SCAN": 0.38, "HSE06": 0.19, "DD-PBE0": -0.24, "HISS": -0.13, "HSE06, relaxed": 0.14}}, "repeats": [{"method": "r²SCAN in VASP 6.6.1, with its usual PAW potentials (In_d, Ga_d, Zn, O and H), at 600 eV and at the same k-point and structures. Where a filled level lies within 0.5 eV of the conduction edge, the lower of a singlet and a triplet is taken. A charged cell's PBEsol start warns of BRMIX, as it begins from neutral atoms. The gases, the alignment, the gap and the edge are VASP's own, the last two from a run at Γ alone.", "cell's_gap_eV": 1.66, "formation_energy_by_charge_eV": {"+1": 3.01, "−1": 4.37}, "level_(+1/−1)_from_the_conduction_edge_eV": 0.68}], "notes": ["At charge 0, in r²SCAN, the highest filled level lies over the conduction edge or within 0.6 eV of it, so in a larger cell the band may take its electrons.", "At charge 0, the program warns of unconfirmed_state in HSE06, DD-PBE0, HISS and relaxed HSE06.", "At charge −1, the film doesn't go back once the defect is undone, but in r²SCAN stays 0.28 eV over where it began."], "note_on_the_runs": "A run of rough relaxations has up to four, with the time of all and the steps of the longest.", "run_times": ["rough r²SCAN relaxations of a search, in our DFT code, 11 runs (174 atoms): 76 to 268 s each on 8 vCPUs (AMD EPYC).", "relaxations with a learned potential, and not DFT, 2 runs (174 atoms): 4 to 8 s each on one shared H100.", "rough r²SCAN relaxations of a search, in our DFT code, 65 runs (174 atoms): 86 to 2,358 s each on 4 vCPUs (AMD EPYC, AMD EPYC 9755, Intel Xeon).", "r²SCAN relaxation and single point, in our DFT code, 5 runs (174 atoms): 195 to 948 s each on 8 vCPUs (AMD EPYC, AMD EPYC 9755, Intel Xeon).", "single points in HSE06, DD-PBE0, HISS, with the search for lower states, in our DFT code, 4 runs (174 atoms): 40 to 224 s each on one H100.", "HSE06 relaxation and single point, in our DFT code, 4 runs (174 atoms): 24 to 80 s each on one H100.", "r²SCAN force constants by finite differences, in our DFT code, 3 runs (174 atoms): 333 to 806 s each on 8 vCPUs (AMD EPYC 9755, Intel Xeon).", "the molecule O₂ in each method, in our DFT code (2 atoms): 42 s on one H200.", "the molecule H₂ in each method, in our DFT code (2 atoms): 59 s on one H200.", "rough r²SCAN relaxations of a search, in our DFT code (174 atoms): 9 s on one H200.", "r²SCAN relaxation and single point, in our DFT code (174 atoms): 19 s on one H200.", "single points in HSE06, DD-PBE0, HISS, with the search for lower states, in our DFT code (174 atoms): 41 s on one H200.", "HSE06 relaxation and single point, in our DFT code (174 atoms): 30 s on one H200.", "single points in r²SCAN, HSE06, DD-PBE0, HISS, with the search for lower states, in our DFT code (174 atoms): 136 s on one H200.", "single points in HSE06, with the search for lower states, in our DFT code (174 atoms): 39 s on one H200."]}